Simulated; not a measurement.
{"formula": "YIrF6", "space_group": "R-3", "property": "relaxed structure and formation energy", "method": {"name": "r²SCAN", "program": "our DFT code", "known_error": "On oxides and halides in our tests, it missed measured formation enthalpies by 0.07 eV per atom and volumes by 1% on average. Its competing phases and elements may have used any of our builds. Put on one zero, their energies agreed within 0.13 meV per atom in nine of ten, but about one magnetic run in fifty ended in another state."}, "notes": ["A learned potential took the relaxation's first steps, and DFT finished it. No distortion of lower symmetry was looked for, except any that an order of spins or orbitals brings, so the crystal may be unstable against one.", "The values with spin–orbit coupling rest on a further run, with no atom moved. All the others leave it out. In our tests on six compounds, our DFT code and VASP differed by 0.01 eV per atom on average in the coupling's effect on the formation energy.", "The hull is built from a list of measured and predicted phases of these elements, in the same method. Most of those were relaxed by a learned potential and then loosely by DFT, which in a few left the potential's cell as it was.", "In our tests the cohesive energies of 22 transition metals missed by 0.4 eV per atom on average, and a compound carries its elements' errors in proportion.", "The formation energy is relative to hcp Y (ferromagnetic in r²SCAN, unlike the real metal; the moments lower that metal by about 40 meV per Y atom), fcc Ir and F₂ molecules.", "Our list of phases has no other structure of this formula, so none was compared.", "In our tests on compounds of Rh, Ir, Pd, Pt or Au with oxygen or a halogen, the gap in r²SCAN was typically 30 to 50% narrower than HSE06's, which may itself be too wide.", "With spin–orbit coupling a gap in r²SCAN is usually too narrow, so it needn't be nearer the real one than the gap without."], "values": {"formation_energy_eV_per_atom": -2.942, "energy_above_hull_meV_per_atom": 73, "cohesive_energy_eV_per_atom": 5.01, "band_gap_eV": 2.85, "gap_is_direct": false, "least_direct_gap_eV": 2.91, "density_g_per_cm3": 5.5, "volume_Å3_per_atom": 14.92, "magnetic_order": "none", "formation_energy_with_spin_orbit_eV_per_atom": -2.958, "band_gap_with_spin_orbit_eV": 2.49, "least_direct_gap_with_spin_orbit_eV": 2.62, "dimensions_of_bonding": 3, "is_polar": false, "nearest_neighbours_Å": {"Ir–F": 2.01, "Y–F": 2.18}, "neighbours": {"Y": "6 F at 2.18 Å [YF₆ octahedron]", "Ir": "6 F at 2.01 Å [IrF₆ octahedron]", "F": "1 Ir at 2.01 Å and 1 Y at 2.18 Å"}, "shortest_distances_of_other_pairs_Å": {"Y–Ir": 3.92}, "lowest_mixture_of_other_formulas": [{"formula": "YIrF7", "space_group": "P2_1/c", "share_of_atoms": 0.844, "formation_energy_eV_per_atom": -2.909, "structure_is_by_analogy": true}, {"formula": "YF3", "space_group": "Pnma", "share_of_atoms": 0.125, "formation_energy_eV_per_atom": -4.486, "structure_is_from": "the Materials Project"}, {"formula": "Ir", "share_of_atoms": 0.031}], "energy_above_that_mixture_meV_per_atom": 73}, "structure": {"cell": {"a": 5.279, "c": 14.838}, "sites": [["Y", "3a", 0, 0, 0], ["Ir", "3b", 0, 0, 0.5], ["F", "18f", 0.0193, 0.3719, 0.2474]], "relaxed_in": "r²SCAN", "before_relaxation": {"source": "a calculated one from the Alexandria database", "space_group": "R-3", "cell": {"a": 5.463, "c": 14.868}, "sites": [["Y", "3a", 0, 0, 0], ["Ir", "3b", 0, 0, 0.5], ["F", "18f", 0.0178, 0.3877, 0.2473]]}}, "notes_on_the_results": {"notes": ["Through its 6 F, Y shares corners with 6 Ir. Through its 6 F, Ir shares corners with 6 Y.", "No moments survive from a start with parallel spins.", "The band gap is indirect, from the zone-boundary point k = (0, 0, 1.5) to the zone-boundary point k = (0, 0.5, 1). The least direct gap lies at the zone-boundary point k = (0, 0.5, 1). Here k is in the reciprocal axes of the conventional cell."]}, "run_times": {"relaxation_and_ground_state": ["The learned potential PET-MAD, first guess at the structure, which DFT may not use (8 atoms): 14 s on 4 vCPUs (AMD EPYC).", "Our DFT code, r²SCAN single point, 3 runs (8 atoms): from 5 s (4×4×4 k-mesh) to 8 s (7×7×7 k-mesh) on 4 vCPUs (AMD EPYC), summing to 20 s.", "Our DFT code, r²SCAN relaxation (8 atoms, 98 k-points, 7 steps): 11 s on 4 vCPUs (AMD EPYC).", "Our DFT code, r²SCAN single point with band energies, 2 runs (8 atoms, 98 k-points): 7 s (bands at 32 k-points) and 10 s (bands at 92 k-points) on 4 vCPUs (AMD EPYC).", "Our DFT code, r²SCAN+SOC single point with band energies (8 atoms, 4×4×4 k-mesh, bands at 8 k-points): 9 s on 4 vCPUs (AMD EPYC).", "Our DFT code, r²SCAN+SOC single point with band energies (8 atoms, 4×4×4 k-mesh, with a search for the band edges over many further k-points): 5 s on 16 vCPUs (AMD EPYC).", "Together these used 6.1 vCPU-minutes."]}}